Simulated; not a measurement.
{"formula": "Ag2Cu(NO3)4", "space_group": "P-1", "property": "band gap and magnetic moments under pressure", "method": {"name": "r²SCAN, from cells of slightly less and more volume with the shape and atoms relaxed, at 0 K", "program": "dft", "known_error": "In our tests of r²SCAN on nine mostly stiff crystals without moments, the gap's dE/d ln V was on average 1.0 eV from the measured one and its dE/dP 7 meV per GPa, though a soft crystal's error per GPa can be many times that, and those tests say nothing of a magnet's slopes."}, "notes": ["The remaining notes are on the crystal's structure and ground state.", "r²SCAN can choose the wrong magnetic order, or give one to a crystal that really has none."], "caution": "The crystal's structure or ground state is in some doubt; see the notes after the results.", "values": {"gap_slope_with_pressure_meV_per_GPa": null, "gap_slope_with_log_volume_eV": null, "least_direct_gap_slope_with_log_volume_eV": null, "log_moment_slope_with_log_volume": null, "hydrostatic_bulk_modulus_GPa": null}, "structure": {"cell": {"a": 7.549, "b": 8.035, "c": 8.623, "alpha": 66.06, "beta": 87.53, "gamma": 86.49}, "sites": [["Ag", "2i", 0.0552, 0.7965, 0.5321], ["Ag", "2i", 0.4263, 0.291, -0.0137], ["Cu", "1a", 0, 0, 0], ["Cu", "1h", 0.5, 0.5, 0.5], ["N", "2i", 0.0915, 0.3436, 0.778], ["N", "2i", 0.2253, 0.8489, 0.8369], ["N", "2i", 0.2946, 0.4026, 0.2978], ["N", "2i", 0.3975, 0.8664, 0.3085], ["O", "2i", 0.0344, 0.6789, 0.2959], ["O", "2i", 0.0967, 0.9168, 0.7406], ["O", "2i", 0.1393, 0.215, 0.9223], ["O", "2i", 0.1787, 0.4814, 0.7257], ["O", "2i", 0.2183, 0.8588, 0.9814], ["O", "2i", 0.2297, 0.4057, 0.1686], ["O", "2i", 0.2382, 0.311, 0.4436], ["O", "2i", 0.2933, 1.0008, 0.2657], ["O", "2i", 0.3582, 0.728, 0.448], ["O", "2i", 0.3559, 0.7733, 0.7987], ["O", "2i", 0.4294, 0.5005, 0.2831], ["O", "2i", 0.466, 0.1431, 0.7715]], "relaxed_in": "r²SCAN", "starting_structure": "a calculated one from the Materials Project"}, "ground_state": {"method": "r²SCAN", "program": "dft", "energy_above_hull_meV_per_atom": 0, "band_gap_eV": 1.31, "magnetic_order": "ferromagnetic", "kind_of_order_is_decided_in_this_method": false}, "notes_on_the_results": {"notes": ["Under pressure the cell's shape doesn't follow smoothly, so the numbers that follow may be far off, and don't count as results. With 2% less and more volume (steps of 0.02 in ln V), and the shape and atoms relaxed, in the same magnetic order, the pressure changes by +0.39 and −0.35 GPa, which is a bulk modulus of 18.4 GPa. Each 1% of volume changes a by 0.33%, b by 1.00% and c by −0.09%, and the angles too. The r²SCAN gap changes by +7 meV when squeezed and by −1 meV when stretched, so dE/d ln V is −0.21 eV and dE/dP is 11.7 meV per GPa. The least direct gap changes by 0 meV when squeezed and by +13 meV when stretched. Those make no single slope. The squeezed side alone gives a dE/d ln V of 0.00 eV and the stretched side 0.67, and neither counts as a result. The integral of the spin density's size, which is 0.06 μB per atom, changes by −0.06% when squeezed and by +0.07% when stretched, so d ln m/d ln V is 0.03. The net moment doesn't change.", "The remaining notes are on the crystal's structure and ground state.", "The magnetic order is undecided, since the lowest states are too close to rank with confidence.", "The gap depends on the order: in r²SCAN and on the same k-points, another state, with opposed spins and no net moment, has a gap that is 0.10 eV wider.", "Without a U, the gap in r²SCAN of a compound with moments on an open d shell can be several times too narrow."]}, "run_times": {"this_property": ["r²SCAN relaxation in a fixed cell, 11 runs (38 atoms, 96 k-points, spin-polarised): from 2.4 min (5 steps) to 5.4 min (7 steps) on 16 vCPUs (AMD EPYC), summing to 35 min.", "r²SCAN single point with band energies, 3 runs (38 atoms, 96 k-points, bands at 53 k-points, spin-polarised): 56 to 67 s each on 16 vCPUs (AMD EPYC), summing to 3.0 min.", "Together these used 10 vCPU-hours."]}}